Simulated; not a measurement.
{"formula": "MgV2O2F6", "space_group": "P1", "property": "magnetic ordering temperature, exchange couplings and magnons", "method": {"name": "r²SCAN+U (U = 1 eV on V) fit to collinear orders' energies, with a classical Monte Carlo", "program": "The DFT code and UppASD 6.0.2", "known_error": "On oxides and fluorides with a U it was mostly too low, and came within a quarter of the measured ordering temperature for 7 of 9 in our first test but only 1 of 11 in a second, where it gave 0.1 to 2 times the measured one, and it was far too high for a ferromagnetic iodide."}, "notes": ["These values belong to the calculated collinear order, which may well not be the real one, and another order would have others.", "The couplings are from the energies of collinear orders, with the relaxed crystal held. 19 runs were made, in cells of up to 22 atoms. The k-meshes have 32 to 72 points.", "The Curie–Weiss temperature is much rougher than an ordering temperature, and can have the wrong sign where couplings compete.", "A coupling's neighbours are the number of such pairs that an atom of its first site has, on average.", "With the same couplings, quantum spins S would have mean-field and Curie–Weiss temperatures (S + 1)/S times as large as these classical ones.", "With a U the couplings and magnons may still be too strong. Classical spins order too low, which can hide that in the temperature.", "An element's sites are numbered as they come in the structure.", "The remaining notes are on the crystal's structure and ground state.", "In our tests on five chlorides and bromides, the gap in r²SCAN with a U was up to 1.5 eV too narrow. We have tested no fluoride, whose gap may be several eV too narrow.", "r²SCAN+U can choose the wrong magnetic order, or give one to a crystal that really has none.", "A U can give moments to a compound with one d electron that really has none, as it does the metal SrVO₃, and VO₂, whose ions really pair."], "caution": "Some of these results are doubtful; see the notes after them.", "values": {"curie_temperature_K": 23, "mean_field_temperature_K": 177, "curie_weiss_temperature_K": 177, "model_keeps_the_order": true, "magnon_bandwidth_meV": 178, "mean_spins_with_what_they_induce_μB": {"V1": 1.0, "V2": 1.0}, "chief_couplings": [{"pair": "V1–V2", "distance_Å": 3.53, "neighbours": 1, "J_meV": 21.5}, {"pair": "V1–V2", "distance_Å": 3.55, "neighbours": 1, "J_meV": 22.5}, {"pair": "V1–V2", "distance_Å": 3.83, "neighbours": 1, "J_meV": 0.34}, {"pair": "V1–V2", "distance_Å": 4.04, "neighbours": 1, "J_meV": 0.18}, {"pair": "V1–V1", "distance_Å": 5.28, "neighbours": 2, "J_meV": 0.7}, {"pair": "V1–V1", "distance_Å": 5.28, "neighbours": 2, "J_meV": 0.18}, {"pair": "V2–V2", "distance_Å": 5.28, "neighbours": 2, "J_meV": 0.28}]}, "structure": {"cell": {"a": 5.279, "b": 5.279, "c": 5.955, "alpha": 90.31, "beta": 64.75, "gamma": 88.13}, "sites": [["Mg", "1a", 0, 0, 0], ["V", "1a", 0.4322, 0.2797, 0.5536], ["V", "1a", 0.9186, 0.7265, 0.5587], ["O", "1a", 0.2083, 0.4686, 0.5047], ["O", "1a", 0.6855, 0.539, 0.5432], ["F", "1a", 0.1111, 0.8315, 0.2264], ["F", "1a", 0.218, 0.9677, 0.6163], ["F", "1a", 0.2441, 0.2865, 0.9076], ["F", "1a", 0.6629, 0.1695, 0.2228], ["F", "1a", 0.7104, 0.0454, 0.6263], ["F", "1a", 0.826, 0.7271, 0.9045]], "relaxed_in": "r²SCAN+U (U = 1 eV on V)", "starting_structure": "a calculated one from the Materials Project"}, "ground_state": {"method": "r²SCAN+U", "program": "dft", "energy_above_hull_meV_per_atom": 63, "magnetic_order": "ferromagnetic", "kind_of_order_is_decided_in_this_method": false}, "notes_on_the_results": {"notes": ["They are fitted to E = −Σ J e·e over pairs of unit vectors, so a positive J favours parallel spins. There are 8 couplings, out to 5.9 Å, which take in those of longer bonds. Of the couplings, 1 is too small to tell from none, and taken as none. The fit has no separate term for one bond within that reach, at 5.28 Å, so its coupling is either missing or taken in by others. The fit misses the energies by 0.03 meV per spin, where those energies span 45 meV per spin.", "All of one atom's couplings add up to: V1 +46.3, V2 +45.1 meV.", "In the model this order is stable against every small turn, so no spiral, canting or other order lies lower.", "In one direction its order has next to no stiffness, since its layers or chains are hardly coupled or since couplings cancel, and a lone layer or chain of such spins never quite orders. So the Monte Carlo's figure is only an estimate: the temperature at which the order spreads across the finite sample that was simulated, or across one of its layers. Whether and where the real crystal orders would depend on its anisotropy and on quantum fluctuations, which are left out.", "The magnons are from linear spin-wave theory without anisotropy, and some spins twist almost freely, at least in one direction, so no stiffness is given for the long waves.", "The remaining notes are on the crystal's structure and ground state.", "The magnetic order is undecided, since the lowest states are too close to rank with confidence."]}, "run_times": {"this_property": ["r²SCAN+U single point, 2 runs (11 atoms, 72 k-points, spin-polarised): 22 to 24 s each on 4 vCPUs (AMD EPYC).", "r²SCAN+U single point, 17 runs (22 atoms, spin-polarised): from 10 s (36 k-points) to 21 s (45 k-points) on 16 vCPUs (AMD EPYC), summing to 4.6 min.", "UppASD, classical Heisenberg Monte Carlo temperature scan with the model's ground state and spin waves (2 spins and 7 couplings per cell, supercells of some thousands of spins): 21 s on 16 vCPUs (AMD EPYC).", "Together these used 82 vCPU-minutes."]}}